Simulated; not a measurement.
{"formula": "MnSiO3", "space_group": "P-1", "property": "relaxed structure and formation energy", "method": {"name": "r²SCAN+U (U = 1.7 eV on Mn)", "program": "dft", "known_error": "On oxides and halides with a U in our tests, it missed measured formation enthalpies by 0.03 eV per atom and volumes by 1% on average. Its competing phases and elements may have used one too. Put on one zero, their energies agreed within 0.13 meV per atom in nine of ten, but about one magnetic run in fifty ended in another state."}, "notes": ["A learned potential took the relaxation's first steps, and DFT finished it. No distortion of lower symmetry was looked for, except any that an order of spins or orbitals brings, so the crystal may be unstable against one.", "The hull is built from a list of measured and predicted phases of these elements, in the same method. Most of those were relaxed by a learned potential and then loosely by DFT, which in a few left the potential's cell as it was.", "The energies of the metals with a U, and of O₂, F₂ and Cl₂, each have a shift that is fitted to measured formation enthalpies.", "A label such as Mn1 counts that element's sites, in the structure's order.", "The formation energy is relative to Mn's fitted energy, diamond Si and O₂'s fitted energy.", "In our tests on oxides of divalent Mn or Ni, the gap in r²SCAN with a U was mostly too narrow, by up to 1.8 eV.", "r²SCAN+U can choose the wrong magnetic order, or give one to a crystal that really has none."], "caution": "Some of these results are doubtful; see the notes after them.", "structure": {"cell": {"a": 6.73, "b": 7.613, "c": 16.004, "alpha": 91.96, "beta": 96.12, "gamma": 94.8}, "sites": [["Mn", "2i", 0.0429, 0.0678, 0.1047], ["Mn", "2i", 0.0675, 0.5341, 0.606], ["Mn", "2i", 0.1595, 0.6146, 0.8059], ["Mn", "2i", 0.1725, 0.145, 0.3129], ["Mn", "2i", 0.1958, 0.6888, 0.0174], ["Mn", "2i", 0.2631, 0.2395, 0.5081], ["Mn", "2i", 0.3759, 0.8518, 0.2066], ["Si", "2i", 0.1205, 0.2065, 0.7517], ["Si", "2i", 0.2201, 0.8368, 0.4704], ["Si", "2i", 0.2412, 0.2878, 0.9342], ["Si", "2i", 0.3193, 0.9186, 0.663], ["Si", "2i", 0.3234, 0.4541, 0.1899], ["Si", "2i", 0.4227, 0.5413, 0.3807], ["Si", "2i", 0.4924, 0.8201, 0.9119], ["O", "2i", 0.0332, 0.6939, 0.4807], ["O", "2i", 0.0591, 0.1687, 0.9705], ["O", "2i", 0.0692, 0.3985, 0.7234], ["O", "2i", 0.0697, 0.922, 0.2253], ["O", "2i", 0.1379, 0.3059, 0.1933], ["O", "2i", 0.155, 0.7685, 0.6899], ["O", "2i", 0.1681, 0.0188, 0.4286], ["O", "2i", 0.1773, 0.4854, 0.9287], ["O", "2i", 0.2355, 0.1141, 0.6788], ["O", "2i", 0.2497, 0.3871, 0.3947], ["O", "2i", 0.2556, 0.8453, 0.9072], ["O", "2i", 0.2769, 0.6197, 0.1342], ["O", "2i", 0.2837, 0.2207, 0.8386], ["O", "2i", 0.3414, 0.8988, 0.5626], ["O", "2i", 0.3515, 0.0165, 0.1019], ["O", "2i", 0.3547, 0.48, 0.5773], ["O", "2i", 0.3794, 0.738, 0.4178], ["O", "2i", 0.4182, 0.5567, 0.2786], ["O", "2i", 0.448, 0.2651, 0.9958], ["O", "2i", 0.4612, 0.0717, 0.2862], ["O", "2i", 0.4946, 0.6535, 0.8422]], "relaxed_in": "r²SCAN+U (U = 1.7 eV on Mn)", "before_relaxation": {"source": "a measured one from the Crystallography Open Database", "space_group": "P-1", "cell": {"a": 6.721, "b": 7.603, "c": 16.06, "alpha": 92.59, "beta": 96.42, "gamma": 94.1}, "sites": [["Mn", "2i", 0.0429, 0.0652, 0.1052], ["Mn", "2i", 0.0663, 0.5354, 0.6057], ["Mn", "2i", 0.1619, 0.6152, 0.8066], ["Mn", "2i", 0.1711, 0.1445, 0.3127], ["Mn", "2i", 0.2012, 0.6912, 0.0177], ["Mn", "2i", 0.2649, 0.2365, 0.5097], ["Mn", "2i", 0.379, 0.8485, 0.2083], ["Si", "2i", 0.1205, 0.2076, 0.7517], ["Si", "2i", 0.2196, 0.8359, 0.4702], ["Si", "2i", 0.2415, 0.288, 0.9347], ["Si", "2i", 0.3189, 0.9188, 0.6625], ["Si", "2i", 0.3226, 0.4528, 0.1902], ["Si", "2i", 0.4229, 0.5395, 0.381], ["Si", "2i", 0.4928, 0.8229, 0.9112], ["O", "2i", 0.0324, 0.6933, 0.4807], ["O", "2i", 0.0611, 0.1684, 0.9713], ["O", "2i", 0.0685, 0.4002, 0.7232], ["O", "2i", 0.0693, 0.9194, 0.2262], ["O", "2i", 0.1387, 0.3048, 0.1931], ["O", "2i", 0.1573, 0.7702, 0.6892], ["O", "2i", 0.1657, 0.0166, 0.4269], ["O", "2i", 0.1816, 0.4862, 0.9299], ["O", "2i", 0.2382, 0.1191, 0.6794], ["O", "2i", 0.2514, 0.386, 0.395], ["O", "2i", 0.2578, 0.8477, 0.9062], ["O", "2i", 0.2781, 0.6172, 0.1345], ["O", "2i", 0.2808, 0.2246, 0.8392], ["O", "2i", 0.3399, 0.9022, 0.5616], ["O", "2i", 0.3533, 0.012, 0.1011], ["O", "2i", 0.3564, 0.4809, 0.577], ["O", "2i", 0.3796, 0.7378, 0.4178], ["O", "2i", 0.4138, 0.5568, 0.2787], ["O", "2i", 0.4482, 0.2646, 0.997], ["O", "2i", 0.4625, 0.0726, 0.286], ["O", "2i", 0.4973, 0.6543, 0.8419]]}}, "values": {"formation_energy_eV_per_atom": -2.711, "energy_above_hull_meV_per_atom": 0, "band_gap_eV": 3.22, "gap_is_direct": false, "least_direct_gap_eV": 3.35, "density_g_per_cm3": 3.75, "volume_Å3_per_atom": 11.59, "magnetic_order": "ferrimagnetic", "kind_of_order_is_decided_in_this_method": false, "net_moment_μB_per_formula_unit": 0.0, "dimensions_of_bonding": 3, "is_polar": false, "nearest_neighbours_Å": {"Si–O": 1.6, "Mn–O": 1.99}, "neighbours": {"Mn1, Mn2, Mn3 and Mn4": "6 O at 2.08 to 2.38 Å [MnO₆ octahedron, uneven bonds, angles 67 to 114°]", "Mn5": "6 O (5 at 1.99 to 2.43 and 1 at 2.86 Å) [1 more O at 2.96 Å]", "Mn6": "7 O (4 at 2.09 to 2.17 and 3 at 2.56 to 2.94 Å) [1 more O at 3.24 Å]", "Mn7": "6 O (4 at 2.07 to 2.22 and 2 at 2.57 to 2.58 Å) [1 more O at 3.02 Å]", "Si1, Si2, Si3, Si4, Si5, Si6 and Si7": "4 O at 1.60 to 1.67 Å [SiO₄ tetrahedron, angles 100 to 120°]", "O1, O2, O4, O5, O6, O10 and O11": "1 Si at 1.62 to 1.63 Å and 3 Mn at 2.12 to 2.38 Å", "O3, O7, O8, O12, O16 and O20": "1 Si at 1.60 to 1.61 Å and 2 Mn at 1.99 to 2.22 Å", "O9": "2 Si at 1.64 and 1.66 Å (136° apart) and 2 Mn at 2.94 and 3.02 Å", "O13, O14, O17 and O18": "2 Si at 1.63 to 1.67 Å (127 to 144° apart) and 1 Mn at 2.56 to 2.84 Å", "O15": "1 Si at 1.60 Å and 3 Mn (1 at 2.13, 1 at 2.15 and 1 at 2.86 Å)", "O19 and O21": "2 Si at 1.64 to 1.66 Å (133 to 137° apart) and 1 Mn at 2.26 to 2.43 Å"}, "shortest_distances_of_other_pairs_Å": {"Mn–Si": 2.89, "Si–Si": 2.98, "Mn–Mn": 3.15}, "lowest_mixture_of_other_formulas": [{"formula": "Mn2SiO4", "space_group": "Pnma", "share_of_atoms": 0.7, "formation_energy_eV_per_atom": -2.529, "structure_is_from": "the Materials Project"}, {"formula": "SiO2", "space_group": "P3_221", "share_of_atoms": 0.3, "formation_energy_eV_per_atom": -3.12, "structure_is_from": "the Materials Project"}], "energy_above_that_mixture_meV_per_atom": -5}, "measured": ["Measured at an unlisted temperature: a = 6.721 Å, b = 7.603 Å, c = 16.060 Å, α = 92.59°, β = 96.42° and γ = 94.10° (Narita et al., Mineralogical Journal 8, 329, 1977; COD 1544673). The relaxed volume is 0.1% smaller. In the measured cell, the relaxed fractional coordinates put every atom within 0.05 Å of its measured place.", "Measured on MnSiO3 (triclinic, P-1): density 3.71 g/cm³.", "Measured on MnSiO3 (rhodonite, P-1): density 3.6 g/cm³.", "Measured on MnSiO3 (rhodonite, P-1): density 3.6 g/cm³ (specific gravity, natural gem mineral).", "Measured on MnSiO3 (rhodonite, P-1): formation enthalpy -1320.9 kJ/mol (298.15 K).", "Measured on MnSiO3 (rhodonite, P-1): formation enthalpy -1265 kJ/mol (298 K).", "Measured: volume 11.60 Å³/atom (diffraction)."], "notes_on_the_results": {"notes": ["Through its 6 to 7 O, each Mn shares edges with 3 to 6 Mn and 0 to 3 Si, and corners with 4 to 6 Si. Through its 4 O, each Si shares edges with 0 to 2 Mn, and corners with 4 to 7 Mn and 2 Si (Si–O–Si 127 to 144°).", "Another structure of this formula, one from the Materials Project in space group P2_1/c, lies 5 meV per atom above the crystal, which counts as a tie, and has nearly the same volume.", "The relaxed crystal is itself among the listed phases, one from the Materials Project, and the Materials Project or the COD lists a sample in its space group.", "The magnetic order is undecided, since the lowest states are too close to rank with confidence.", "Occupations of the d shells' natural orbitals, out of 1 for each spin, with U = 1.7 eV on Mn: Mn1, majority 1.00 × 3, 0.99 × 2 and minority 0.09, 0.07, 0.03 × 2, 0.02; Mn2, majority 1.00 × 3, 0.99 × 2 and minority 0.08 × 2, 0.03, 0.02 × 2; Mn3, majority 1.00 × 3, 0.99 × 2 and minority 0.09, 0.08, 0.03, 0.02 × 2; Mn4, majority 1.00 × 3, 0.99 × 2 and minority 0.08 × 2, 0.02 × 3. Other sites are left out.", "The band gap runs from the top of the valence bands at the zone-boundary point k = (0.5, 0, 0) in the spin of the negative moments to the bottom of the conduction bands at Γ in the other. The least direct gap within one spin lies at Γ. Here k is in the reciprocal axes of the conventional cell."]}, "run_times": {"relaxation_and_ground_state": ["The learned potential PET-OMat, first guess at the structure, which DFT may not use (70 atoms): 19 s on 4 vCPUs (Intel Xeon).", "r²SCAN+U single point, 60 runs (spin-polarised): from 18 s (70 atoms, 18 k-points, light settings) to 8.2 min (70 atoms, 60 k-points) on 16 vCPUs, summing to 51 min.", "r²SCAN+U relaxation, 2 runs (spin-polarised): 1.7 min (70 atoms, 18 k-points, 6 steps) and 6.8 min (140 atoms, 30 k-points, 5 steps) on 16 vCPUs (Intel Xeon).", "r²SCAN+U relaxation, 2 runs (70 atoms, 60 k-points, spin-polarised, 6 steps): 9 to 14 s each on one H100 GPU.", "r²SCAN+U single point with band energies (70 atoms, 60 k-points, bands at 58 k-points, spin-polarised): 3.6 min on 16 vCPUs (AMD EPYC).", "r²SCAN+U single point with band energies (70 atoms, 60 k-points, bands at 29 k-points, spin-polarised): 9 s on one H100 GPU.", "Together these used 17 vCPU-hours and 32 s of an H100."]}}